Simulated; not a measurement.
{"formula": "BaSr2In2O6", "space_group": "I4mm", "property": "Bader charges", "method": {"name": "r²SCAN, with Bader's analysis of the density", "program": "our DFT code", "known_error": "In our tests on over 100 crystals, our DFT code's and VASP's mean charges of an element differed by 0.01 e in the median, and by about 0.3 e at most, in perchlorates, where our DFT code's match a calculation with all the electrons."}, "notes": ["Sites are numbered by element in the order of the structure's list, and are given only where an element's atoms differ by 0.05 e or more.", "A Bader charge is not an oxidation state: in a salt it's usually smaller, and in an alloy it also counts how the atoms share the space.", "Our own script averages the atoms' charges, and gives any maximum of the density on a bond between two like atoms of a non-metal or metalloid to those atoms.", "The remaining notes are on the crystal's structure and ground state.", "The gap of an oxide of Zn, Cd, In or tetravalent Sn in r²SCAN is often half the real one."], "structure": {"cell": {"a": 4.143, "c": 20.713}, "sites": [["Ba", "2a", 0, 0, 0], ["Sr", "2a", 0, 0, 0.1837], ["Sr", "2a", 0, 0, 0.3643], ["In", "2a", 0, 0, 0.5843], ["In", "2a", 0, 0, 0.7811], ["O", "2a", 0, 0, 0.4827], ["O", "2a", 0, 0, 0.8807], ["O", "4b", 0, 0.5, 0.1057], ["O", "4b", 0, 0.5, 0.2637]], "relaxed_in": "r²SCAN", "starting_structure": "a calculated one from the Materials Project"}, "values": {"mean_charges_e": {"Ba": 1.53, "Sr": 1.61, "In": 1.84, "O": -1.4}, "charges_of_unlike_sites_e": {"O1": -1.42, "O2": -1.44, "O3": -1.38, "O4": -1.4}, "mean_basin_volumes_Å3": {"Ba": 23.7, "Sr": 17.3, "In": 12.9, "O": 15.6}}, "ground_state": {"method": "r²SCAN", "program": "our DFT code", "energy_above_hull_meV_per_atom": 46, "magnetic_order": "none"}, "run_times": {"this_property": ["Our DFT code, r²SCAN single point with Bader charges (11 atoms, 243 k-points): 16 s on 4 vCPUs (AMD EPYC)."]}}